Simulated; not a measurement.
{"formula": "MoPd5", "space_group": "Cmmm", "property": "magnetic moments under pressure", "method": {"name": "r²SCAN, from cells of slightly less and more volume with the shape and atoms relaxed, at 0 K", "program": "dft", "known_error": "In our tests of r²SCAN on three strongly magnetic metals, the net moment's fall with pressure was within 12% of the measured one in two of them, but three times too small in YFe₂, and in 29 crystals whose d ln m/d ln V was 1 or more, another meta-GGA found no magnetic order in half, and typically differed by a factor of two in the rest."}, "notes": ["The remaining notes are on the crystal's structure and ground state.", "r²SCAN can give a metal moments that are too large, or that the real one lacks, and can choose the wrong order."], "structure": {"cell": {"a": 3.927, "b": 11.655, "c": 3.913}, "sites": [["Mo", "2a", 0, 0, 0], ["Pd", "2c", 0.5, 0, 0.5], ["Pd", "4i", 0, 0.3403, 0], ["Pd", "4j", 0, 0.1633, 0.5]], "relaxed_in": "r²SCAN", "starting_structure": "a calculated one from the Alexandria database"}, "values": {"log_moment_slope_with_log_volume": 6.11, "hydrostatic_bulk_modulus_GPa": 198}, "ground_state": {"method": "r²SCAN", "program": "dft", "energy_above_hull_meV_per_atom": 31, "magnetic_order": "antiferromagnetic"}, "notes_on_the_results": {"notes": ["With 2% less and more volume (steps of 0.02 in ln V), and the shape and atoms relaxed, in the same magnetic order, the pressure changes by +4.19 and −3.73 GPa, which is a bulk modulus of 198 GPa. Each 1% of volume changes a by 0.32%, b by 0.35% and c by 0.33%.", "The integral of the spin density's size, which is 0.16 μB per atom, changes by −12.48% when squeezed and by +11.95% when stretched, so d ln m/d ln V is 6.11."]}, "run_times": {"this_property": ["r²SCAN relaxation in a fixed cell, 7 runs (12 atoms, 486 k-points, spin-polarised): from 32 s (1 step) to 64 s (3 steps) on 16 vCPUs (AMD EPYC), summing to 6.0 min."]}}